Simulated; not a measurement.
{"formula": "BaTi11O20", "space_group": "P-1", "property": "electric field gradients and quadrupole couplings", "method": {"name": "r²SCAN+U (U = 1.4 eV on Ti)", "program": "dft", "known_error": "In our tests on 74 crystals, none a known magnet or with a U, 83 quadrupole couplings lay typically 10% from the measured ones, but small ones can be far off, and in four salts with nearly degenerate d orbitals Fe's Mössbauer splittings were mostly 1.6 to 3 times too large."}, "notes": ["The gradients are for atoms at rest. Vzz is the tensor's principal value of largest size. A coupling is the size of eQVzz/h, for the isotope's tabulated quadrupole moment Q (Stone, IAEA, INDC(NDS)-0833, 2021). A site's number counts its element's sites in the structure's order.", "The gradients are those of the magnetic state, whose order, uneven filling of the orbitals or slight distortion can give a site a gradient or an asymmetry that the structure's symmetry forbids. Where it makes a site's atoms differ, the largest is given. An NQR line leaves out the hyperfine field of that order, which would split it.", "The remaining notes are on the crystal's structure and ground state.", "r²SCAN+U can choose the wrong magnetic order, or give one to a crystal that really has none.", "A U can give moments to a compound with one d electron that really has none, as it does the metal SrVO₃, and VO₂, whose ions really pair."], "caution": "Some of these results are doubtful; see the notes after them.", "values": {"sites": {"Ba": {"Vzz_1e21_V_per_m2": -6.19, "asymmetry": 0.73, "isotope": "137Ba", "quadrupole_coupling_size_MHz": 35.3, "highest_NQR_line_MHz": 19.2}, "Ti1": {"Vzz_1e21_V_per_m2": -2.89, "asymmetry": 0.55, "Vzz_axis": "towards a neighbouring O", "isotope": "49Ti", "quadrupole_coupling_size_MHz": 17.3, "highest_NQR_line_MHz": 3.58}, "Ti2": {"Vzz_1e21_V_per_m2": 4.05, "asymmetry": 0.09, "Vzz_axis": "towards a neighbouring O", "isotope": "49Ti", "quadrupole_coupling_size_MHz": 24.2, "highest_NQR_line_MHz": 5.18}, "Ti3": {"Vzz_1e21_V_per_m2": 1.7, "asymmetry": 0.44, "Vzz_axis": "at 43° to its shortest bond (to O)", "isotope": "49Ti", "quadrupole_coupling_size_MHz": 10.1, "highest_NQR_line_MHz": 2.13}, "Ti4": {"Vzz_1e21_V_per_m2": 5.64, "asymmetry": 0.29, "Vzz_axis": "at 19° to its shortest bond (to O)", "isotope": "49Ti", "quadrupole_coupling_size_MHz": 33.7, "highest_NQR_line_MHz": 7.15}, "Ti5": {"Vzz_1e21_V_per_m2": -2.25, "asymmetry": 0.5, "Vzz_axis": "at 59° to its shortest bond (to O)", "isotope": "49Ti", "quadrupole_coupling_size_MHz": 13.4, "highest_NQR_line_MHz": 2.8}, "Ti6": {"Vzz_1e21_V_per_m2": -4.58, "asymmetry": 0.9, "Vzz_axis": "at 54° to its shortest bond (to O)", "isotope": "49Ti", "quadrupole_coupling_size_MHz": 27.3, "highest_NQR_line_MHz": 5.35}, "Ti7": {"Vzz_1e21_V_per_m2": 2.98, "asymmetry": 0.49, "Vzz_axis": "at 29° to its shortest bond (to O)", "isotope": "49Ti", "quadrupole_coupling_size_MHz": 17.8, "highest_NQR_line_MHz": 3.72}, "Ti8": {"Vzz_1e21_V_per_m2": -3.58, "asymmetry": 0.15, "Vzz_axis": "at 13° to its shortest bond (to O)", "isotope": "49Ti", "quadrupole_coupling_size_MHz": 21.4, "highest_NQR_line_MHz": 4.57}, "Ti9": {"Vzz_1e21_V_per_m2": 2.91, "asymmetry": 0.57, "Vzz_axis": "at 23° to its shortest bond (to O)", "isotope": "49Ti", "quadrupole_coupling_size_MHz": 17.4, "highest_NQR_line_MHz": 3.6}, "Ti10": {"Vzz_1e21_V_per_m2": -2.12, "asymmetry": 0.28, "Vzz_axis": "at 46° to its shortest bond (to O)", "isotope": "49Ti", "quadrupole_coupling_size_MHz": 12.7, "highest_NQR_line_MHz": 2.7}, "Ti11": {"Vzz_1e21_V_per_m2": 2.05, "asymmetry": 0.8, "Vzz_axis": "at 84° to its shortest bond (to O)", "isotope": "49Ti", "quadrupole_coupling_size_MHz": 12.2, "highest_NQR_line_MHz": 2.44}, "O1": {"Vzz_1e21_V_per_m2": -2.63, "asymmetry": 0.78, "isotope": "17O", "quadrupole_coupling_size_MHz": 1.63, "highest_NQR_line_MHz": 0.448}, "O2": {"Vzz_1e21_V_per_m2": 0.79, "asymmetry": 0.51, "isotope": "17O", "quadrupole_coupling_size_MHz": 0.491, "highest_NQR_line_MHz": 0.141}, "O3": {"Vzz_1e21_V_per_m2": 1.77, "asymmetry": 0.74, "isotope": "17O", "quadrupole_coupling_size_MHz": 1.09, "highest_NQR_line_MHz": 0.302}, "O4": {"Vzz_1e21_V_per_m2": 1.82, "asymmetry": 0.04, "isotope": "17O", "quadrupole_coupling_size_MHz": 1.12, "highest_NQR_line_MHz": 0.337}, "O5": {"Vzz_1e21_V_per_m2": 1.81, "asymmetry": 0.25, "isotope": "17O", "quadrupole_coupling_size_MHz": 1.12, "highest_NQR_line_MHz": 0.331}, "O6": {"Vzz_1e21_V_per_m2": 0.62, "asymmetry": 0.82, "isotope": "17O", "quadrupole_coupling_size_MHz": 0.383, "highest_NQR_line_MHz": 0.104}, "O7": {"Vzz_1e21_V_per_m2": 2.48, "asymmetry": 0.25, "isotope": "17O", "quadrupole_coupling_size_MHz": 1.53, "highest_NQR_line_MHz": 0.455}, "O8": {"Vzz_1e21_V_per_m2": -1.7, "asymmetry": 0.51, "isotope": "17O", "quadrupole_coupling_size_MHz": 1.05, "highest_NQR_line_MHz": 0.302}, "O9": {"Vzz_1e21_V_per_m2": -2.26, "asymmetry": 0.45, "isotope": "17O", "quadrupole_coupling_size_MHz": 1.4, "highest_NQR_line_MHz": 0.404}, "O10": {"Vzz_1e21_V_per_m2": -2.76, "asymmetry": 0.76, "isotope": "17O", "quadrupole_coupling_size_MHz": 1.71, "highest_NQR_line_MHz": 0.47}, "O11": {"Vzz_1e21_V_per_m2": -2.2, "asymmetry": 0.78, "isotope": "17O", "quadrupole_coupling_size_MHz": 1.36, "highest_NQR_line_MHz": 0.373}, "O12": {"Vzz_1e21_V_per_m2": 2.05, "asymmetry": 0.64, "isotope": "17O", "quadrupole_coupling_size_MHz": 1.27, "highest_NQR_line_MHz": 0.357}, "O13": {"Vzz_1e21_V_per_m2": -1.98, "asymmetry": 0.71, "isotope": "17O", "quadrupole_coupling_size_MHz": 1.23, "highest_NQR_line_MHz": 0.341}, "O14": {"Vzz_1e21_V_per_m2": -3.75, "asymmetry": 0.23, "isotope": "17O", "quadrupole_coupling_size_MHz": 2.32, "highest_NQR_line_MHz": 0.689}, "O15": {"Vzz_1e21_V_per_m2": 1.48, "asymmetry": 0.76, "isotope": "17O", "quadrupole_coupling_size_MHz": 0.914, "highest_NQR_line_MHz": 0.251}, "O16": {"Vzz_1e21_V_per_m2": -1.69, "asymmetry": 0.75, "isotope": "17O", "quadrupole_coupling_size_MHz": 1.05, "highest_NQR_line_MHz": 0.289}, "O17": {"Vzz_1e21_V_per_m2": -1.98, "asymmetry": 0.6, "isotope": "17O", "quadrupole_coupling_size_MHz": 1.23, "highest_NQR_line_MHz": 0.347}, "O18": {"Vzz_1e21_V_per_m2": 1.66, "asymmetry": 0.64, "isotope": "17O", "quadrupole_coupling_size_MHz": 1.03, "highest_NQR_line_MHz": 0.288}, "O19": {"Vzz_1e21_V_per_m2": 2.42, "asymmetry": 0.99, "isotope": "17O", "quadrupole_coupling_size_MHz": 1.5, "highest_NQR_line_MHz": 0.397}, "O20": {"Vzz_1e21_V_per_m2": -1.46, "asymmetry": 0.53, "isotope": "17O", "quadrupole_coupling_size_MHz": 0.904, "highest_NQR_line_MHz": 0.258}}}, "structure": {"cell": {"a": 7.234, "b": 7.737, "c": 13.268, "alpha": 90.56, "beta": 92.77, "gamma": 103.36}, "sites": [["Ba", "2i", 0.0235, 0.2052, 0.2392], ["Ti", "2i", 0.1369, 0.3572, 0.7149], ["Ti", "2i", 0.1779, 0.5734, 0.0714], ["Ti", "2i", 0.183, 0.2847, 0.918], ["Ti", "2i", 0.1768, 0.4244, 0.4881], ["Ti", "2i", 0.1914, 0.0625, 0.5673], ["Ti", "2i", 0.1854, 0.9267, 1.0019], ["Ti", "2i", 0.1996, 0.8072, 0.4199], ["Ti", "2i", 0.4665, 0.5706, 0.2919], ["Ti", "2i", 0.4834, 0.7749, 0.6304], ["Ti", "2i", 0.4894, 0.7029, 0.8748], ["Ti", "2i", 0.492, 0.0635, 0.7941], ["O", "2i", -0.0048, 0.6008, 0.1728], ["O", "2i", 0.0058, 0.1231, 0.6685], ["O", "2i", -0.0047, 0.1655, 0.4728], ["O", "2i", -0.0034, 0.6774, 0.9734], ["O", "2i", 0.0035, 0.5512, 0.3971], ["O", "2i", 0.0287, 0.0465, 0.9061], ["O", "2i", 0.3163, 0.3209, 0.6004], ["O", "2i", 0.3218, 0.6759, 0.5158], ["O", "2i", 0.3215, 0.9588, 0.6666], ["O", "2i", 0.325, 0.5343, 0.9527], ["O", "2i", 0.3334, 0.1858, 0.0273], ["O", "2i", 0.3386, 0.8258, 0.1003], ["O", "2i", 0.3361, 0.8842, 0.8757], ["O", "2i", 0.3358, 0.2551, 0.7971], ["O", "2i", 0.3269, 0.393, 0.3738], ["O", "2i", 0.3326, 0.0516, 0.45], ["O", "2i", 0.3446, 0.4583, 0.1697], ["O", "2i", 0.3428, 0.5834, 0.7344], ["O", "2i", 0.3584, 0.7644, 0.3042], ["O", "2i", 0.386, 0.1238, 0.2348]], "relaxed_in": "r²SCAN+U (U = 1.4 eV on Ti)", "starting_structure": "a guess, made by putting other elements into another crystal's structure, and relaxing or resizing it with learned potentials"}, "ground_state": {"method": "r²SCAN+U", "program": "dft", "energy_above_hull_meV_per_atom": 0, "magnetic_order": "antiferromagnetic"}, "notes_on_the_results": {"notes": ["Where the asymmetry is near 1, Vzz's sign and axis say little.", "The remaining notes are on the crystal's structure and ground state.", "The electrons with a U may settle in several states, and this is the lowest that a search found in this cell."]}, "run_times": {"this_property": ["r²SCAN+U single point with electric field gradients (128 atoms, 32 k-points, spin-polarised): 9.6 min on 32 vCPUs (AMD EPYC)."]}}